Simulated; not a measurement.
{"formula": "K4AuO4", "space_group": "I4/m", "property": "refractive index and optical absorption", "method": {"name": "r²SCAN by independent particles, moved to HSE06's gap, without excitons, local fields, phonons or spin–orbit coupling", "program": "dft", "known_error": "Our tests don't cover a spectrum that fails its checks."}, "notes": ["Coordinates of k are in the reciprocal axes of the conventional cell.", "The remaining notes are on the crystal's structure and ground state.", "The ground state's two gaps alone don't show whether spin–orbit coupling has inverted the bands.", "r²SCAN can choose the wrong magnetic order, or give one to a crystal that really has none."], "caution": "Some of these results are doubtful; see the notes after them.", "structure": {"cell": {"a": 7.816, "c": 5.411}, "sites": [["K", "8h", 0.2022, 0.4083, 0], ["Au", "2a", 0, 0, 0], ["O", "8h", 0.0784, 0.7588, 0]], "relaxed_in": "r²SCAN", "starting_structure": "a calculated one from the Alexandria database"}, "values": {"refractive_index_at_589_nm": null, "onset_of_direct_absorption_at_1_per_μm_eV": null}, "ground_state": {"method": "r²SCAN", "program": "dft", "energy_above_hull_meV_per_atom": 57, "magnetic_order": "ferromagnetic"}, "notes_on_the_results": {"notes": ["The unshifted direct gap is under 0.15 eV. The dipoles grow as one over that gap, and a shift doesn't shrink them, so the absorption near the edge can be far too high. So none of the figures in these notes is given as a value.", "Optical spectrum by independent particles, in the DFT code with r²SCAN, without excitons, local fields, phonons or spin–orbit coupling. Every transition is moved up by 0.89 eV, which makes the least direct gap 1.02 eV, as in HSE06. The band gap in HSE06 is 1.00 eV, and without phonons nothing is absorbed between the two.", "The transition across r²SCAN's least direct gap, at the zone-boundary point k = (0.5, 0.5, 0), is forbidden or nearly so: its Kane energy 2|p|²/m is under 0.01 eV. No transition at that point up to 3.0 eV higher has a mean Kane energy of 1 eV.", "Averaged over polarisations, absorption reaches 1 per μm (10⁴ cm⁻¹) at 1.04 eV, which is 0.04 eV above the band gap of 1.00 eV, and 10 per μm at 1.15 eV. At 589 nm (2.10 eV) it is 13 per μm.", "The polarisations' onsets lie close together: their spread, from where one reaches 1 per μm to where all do, is 0.04 eV.", "Up to 8 eV, the mean ε₂, smoothed by 0.1 eV, has 6 peaks, of which the lowest in energy and the most prominent are 4.4 at 1.3 eV, 8.1 at 1.8 eV, 3.8 at 5.1 eV and 12 at 6.3 eV.", "With the ions held, the mean permittivity is 5.08 in the static limit, for a long-wave index of 2.25 and a birefringence of 0.626. At 589 nm the mean refractive index is 0.13 (0.08 across c and 1.53 along c), with a birefringence of 1.458. That photon's energy lies above the direct gap, so the index there is the real part of a complex one, and can change fast with the wavelength. The mean index doesn't rise from 656 nm to 486, where it is 1.84 and 1.54, so it has no Abbe number.", "Sunlight (AM1.5G) offers 48.2 mA/cm² above the band gap of 1.00 eV, of which a film 500 nm thick on a mirror, with no reflection at its front, absorbs 33.4. With only the radiative loss of a perfect absorber with that gap, the film's efficiency would be 21.6%.", "The shift exceeds the gap that it corrects, so the strength of the absorption near the edge is uncertain. In a magnet one shift for all transitions is crude, and those within an ion's own shell, which colour many such crystals, are missing. If p, d or f levels of Au form a band edge, spin–orbit coupling mixes them, which can brighten a weak or forbidden transition, though not one that parity forbids.", "The remaining notes are on the crystal's structure and ground state.", "In r²SCAN, a gap as narrow as this crystal's is often half the real one, or less."]}, "run_times": {"this_property": ["HSE06 single point with band energies (9 atoms, 45 k-points, bands at 5 k-points, spin-polarised): 23 s on 16 vCPUs (Intel Xeon).", "r²SCAN single point with independent-particle optics (9 atoms, 256 k-points, 128-point k-mesh for the optics, 74 bands, k·p interpolation between the k-points, spin-polarised): 32 s on 4 vCPUs (AMD EPYC).", "r²SCAN single point with independent-particle optics (9 atoms, 256 k-points, 1 k-point for the optics, 12 empty bands, spin-polarised): 27 s on 4 vCPUs (AMD EPYC).", "Together these used 10 vCPU-minutes."]}}